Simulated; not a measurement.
{"material": "amorphous BeO on Ge", "family": "amorphous insulators on silicon, germanium and other cubic channels", "design": {"channel": "Ge", "host": "Be", "guest": null, "share": 0.5, "nitrogen": 0}, "what": "one periodic stack of amorphous BeO and Ge(001), with two interfaces", "formula": "Be93Ge88O109", "method": "A stack is periodic, with two abrupt interfaces on Ge(001), and has no native oxide, interlayer, hydrogen or fixed charge. The insulator has just enough extra anions to take the electrons of the faces' cut bonds. The insulator was melted and quenched between the faces by the learned potential PET-MAD, with every mass set to 25 u, under restraints that keep the channel whole, its back bonds free of anions, the anions apart and the film unpolarised. Then r²SCAN relaxed it for up to about eight steps at one k-point, with the channel's inner planes held, and lined up the two sides by the potentials at their atoms. The insulator's edges are medians over 6 cells of the glass alone, which PET-MAD quenched and r²SCAN relaxed. They are from PBE0 with 1/ε∞ of exact exchange, in one snapshot of PET-MAD's zero-point and 300 K vibrations. The channel's edges are HSE06's at r²SCAN's lattice, with the valence edge raised as spin–orbit coupling raises r²SCAN's. The code is our DFT code, but for the channel's lattice and spin–orbit shift and the glass's ε∞, which are VASP's.", "check_against_measurements": {"summary": "This method failed its check, against internal photoemission from one group on 12 channels and photoemission from seven groups on silicon. Between channels, a change in the insulator's conduction edge over the channel's valence edge was 0.68 eV off (root mean square), where 0.5 was allowed and predicting no change gives 0.70. A change of insulator was 0.69 eV off for electrons, against 0.64, and 0.87 for holes, against 0.92. Without silica, both were about twice as far off as predicting no change. Against internal photoemission, the conduction edges of insulators other than silica lay 0.5 eV too low on silicon, on average, and 0.5 eV too high on germanium. Barriers for holes were 0.7 eV too high on average, and Al₂O₃'s and HfO₂'s on silicon 0.9 to 2.3 eV too high. Nine of the alloy channels weren't compared, SiGe among them. The channel's gap, which the barrier for electrons subtracts, is unchecked, as are the density, the permittivity and the bonds.", "properties": {}}, "caveats": ["The potential feels no long-range field, and it sets where the ions near the interface end up, and so the interface's dipole. Melting eight pairs again in r²SCAN moved their mean barriers by up to 0.7 eV, and the standard errors leave that out.", "A stack has a gap if r²SCAN gives it over 0.3 eV at its one k-point. The others are averaged in, and the mean is unsound if they are the majority.", "By our own rule, a cell is partly crystallised if its cations' strongest Bragg peak is over half a perfect crystal's. Glassy ones have 0.15 to 0.4 of it, and some lie between.", "The hybrid's gaps of these glasses can miss those of real films by about 2 eV either way. Silica's is 9.9 eV against a measured 8.9 (Afanas'ev and Stesmans, 2000)."], "this_stack": {"electron_barrier_ev": 4.495, "hole_barrier_ev": 3.222, "r2scan_gap_at_one_k_point_ev": 0.92}, "mean_of_all_stacks": {"electron_barrier_ev": 4.062, "hole_barrier_ev": 3.655, "percent_with_a_gap": 100.0}, "partly_crystallised": false, "strongest_bragg_peak_of_the_cations": 0.173, "mean_atom_of_the_channel_faces": {"bonds_to_insulator_anions": 2.062, "bonds_to_insulator_cations": 0.0, "bonds_along_the_face": 0.0, "share_with_under_four_bonds": 0.0}, "largest_force_left_ev_angstrom": 0.102, "quench_ps": 15.0, "structure_from_learned_potential": {"lattice_angstrom": [[11.361, 0.0, 0.0], [0.0, 11.361, 0.0], [0.0, 0.0, 29.883]], "sites_fractional": [["Ge", 0.0346, 0.0325, 0.4779], ["Ge", 0.2435, 0.2496, 0.4818], ["Ge", 0.9869, 0.4798, 0.4753], ["Ge", 0.2827, 0.7644, 0.4683], ["Ge", 0.4882, 0.9778, 0.4728], ["Ge", 0.771, 0.2631, 0.4663], ["Ge", 0.5462, 0.5021, 0.4798], ["Ge", 0.7316, 0.7359, 0.4746], ["Ge", 0.1263, 0.369, 0.4287], ["Ge", 0.379, 0.1337, 0.4323], ["Ge", 0.1309, 0.8806, 0.4298], ["Ge", 0.3944, 0.6121, 0.4301], ["Ge", 0.6355, 0.3787, 0.4225], ["Ge", 0.8889, 0.1212, 0.4263], ["Ge", 0.6197, 0.865, 0.4244], ["Ge", 0.8797, 0.6287, 0.4307], ["Ge", 0.003, 0.2515, 0.3789], ["Ge", 0.2544, 0.0063, 0.3821], ["Ge", 0.0037, 0.754, 0.3828], ["Ge", 0.2526, 0.4997, 0.3833], ["Ge", 0.5015, 0.2513, 0.3812], ["Ge", 0.7504, 0.9974, 0.382], ["Ge", 0.4984, 0.7429, 0.3782], ["Ge", 0.7584, 0.5087, 0.3792], ["Ge", 0.125, 0.125, 0.3327], ["Ge", 0.375, 0.375, 0.3327], ["Ge", 0.125, 0.625, 0.3327], ["Ge", 0.375, 0.875, 0.3327], ["Ge", 0.625, 0.125, 0.3327], ["Ge", 0.875, 0.375, 0.3327], ["Ge", 0.625, 0.625, 0.3327], ["Ge", 0.875, 0.875, 0.3327], ["Ge", 0.0, 0.0, 0.2851], ["Ge", 0.25, 0.25, 0.2851], ["Ge", 0.0, 0.5, 0.2851], ["Ge", 0.25, 0.75, 0.2851], ["Ge", 0.5, 0.0, 0.2851], ["Ge", 0.75, 0.25, 0.2851], ["Ge", 0.5, 0.5, 0.2851], ["Ge", 0.75, 0.75, 0.2851], ["Ge", 0.125, 0.375, 0.2376], ["Ge", 0.375, 0.125, 0.2376], ["Ge", 0.125, 0.875, 0.2376], ["Ge", 0.375, 0.625, 0.2376], ["Ge", 0.625, 0.375, 0.2376], ["Ge", 0.875, 0.125, 0.2376], ["Ge", 0.625, 0.875, 0.2376], ["Ge", 0.875, 0.625, 0.2376], ["Ge", 0.0, 0.25, 0.1901], ["Ge", 0.25, 0.0, 0.1901], ["Ge", 0.0, 0.75, 0.1901], ["Ge", 0.25, 0.5, 0.1901], ["Ge", 0.5, 0.25, 0.1901], ["Ge", 0.75, 0.0, 0.1901], ["Ge", 0.5, 0.75, 0.1901], ["Ge", 0.75, 0.5, 0.1901], ["Ge", 0.125, 0.125, 0.1426], ["Ge", 0.375, 0.375, 0.1426], ["Ge", 0.125, 0.625, 0.1426], ["Ge", 0.375, 0.875, 0.1426], ["Ge", 0.625, 0.125, 0.1426], ["Ge", 0.875, 0.375, 0.1426], ["Ge", 0.625, 0.625, 0.1426], ["Ge", 0.875, 0.875, 0.1426], ["Ge", 0.0032, 0.9957, 0.0937], ["Ge", 0.2504, 0.2463, 0.0926], ["Ge", 0.9993, 0.4992, 0.0945], ["Ge", 0.2572, 0.7442, 0.0967], ["Ge", 0.5055, 0.0001, 0.0917], ["Ge", 0.7522, 0.2474, 0.0959], ["Ge", 0.4999, 0.4997, 0.096], ["Ge", 0.7544, 0.7521, 0.0922], ["Ge", 0.1206, 0.373, 0.0467], ["Ge", 0.3739, 0.1188, 0.0428], ["Ge", 0.1331, 0.8614, 0.0495], ["Ge", 0.3884, 0.6318, 0.0474], ["Ge", 0.6214, 0.3704, 0.0515], ["Ge", 0.8809, 0.1293, 0.0488], ["Ge", 0.6371, 0.8802, 0.0419], ["Ge", 0.8813, 0.624, 0.0455], ["Ge", 0.0159, 0.2316, 0.9969], ["Ge", 0.2736, 0.9593, 0.0004], ["Ge", 0.0434, 0.7116, 0.9994], ["Ge", 0.2559, 0.4988, 0.0069], ["Ge", 0.4815, 0.2746, 0.9988], ["Ge", 0.7507, 0.0303, 0.9972], ["Ge", 0.5031, 0.763, 0.9955], ["Ge", 0.7312, 0.5095, 0.0072], ["O", 0.2081, 0.6635, 0.8112], ["O", 0.6107, 0.5637, 0.8202], ["Be", 0.7833, 0.2282, 0.7725], ["Be", 0.6929, 0.5915, 0.7803], ["O", 0.9812, 0.3311, 0.5686], ["O", 0.4655, 0.5343, 0.9212], ["O", 0.9701, 0.9983, 0.5286], ["O", 0.9797, 0.0717, 0.843], ["Be", 0.8351, 0.1786, 0.6406], ["Be", 0.1343, 0.5707, 0.7196], ["Be", 0.5361, 0.4274, 0.6914], ["O", 0.5879, 0.2894, 0.8505], ["O", 0.6106, 0.599, 0.9903], ["O", 0.0523, 0.2257, 0.7359], ["Be", 0.7755, 0.9677, 0.78], ["O", 0.7941, 0.4921, 0.7767], ["O", 0.8741, 0.1103, 0.683], ["O", 0.8137, 0.0937, 0.7636], ["O", 0.6181, 0.8059, 0.8631], ["O", 0.6981, 0.7328, 0.7781], ["Be", 0.1345, 0.5726, 0.6189], ["O", 0.2899, 0.3382, 0.5249], ["Be", 0.9422, 0.4482, 0.6441], ["O", 0.8071, 0.6892, 0.5849], ["O", 0.6442, 0.1372, 0.981], ["Be", 0.3271, 0.9128, 0.5499], ["Be", 0.019, 0.2067, 0.5874], ["Be", 0.3946, 0.1466, 0.7698], ["O", 0.534, 0.7026, 0.6345], ["O", 0.0512, 0.5285, 0.5256], ["O", 0.2318, 0.9817, 0.9428], ["O", 0.5394, 0.4139, 0.5296], ["O", 0.9698, 0.2373, 0.9383], ["O", 0.3517, 0.0514, 0.5565], ["O", 0.838, 0.6703, 0.8465], ["Be", 0.8368, 0.7411, 0.7961], ["Be", 0.1623, 0.1628, 0.7223], ["O", 0.9713, 0.4867, 0.8244], ["Be", 0.9559, 0.6009, 0.8534], ["O", 0.5991, 0.816, 0.5688], ["Be", 0.7257, 0.2956, 0.8633], ["O", 0.6353, 0.9375, 0.7865], ["O", 0.5902, 0.0029, 0.5157], ["O", 0.7506, 0.2136, 0.9061], ["Be", 0.6502, 0.2162, 0.9395], ["Be", 0.5025, 0.6401, 0.8162], ["O", 0.026, 0.3627, 0.6651], ["Be", 0.376, 0.6319, 0.7289], ["Be", 0.1763, 0.8964, 0.8337], ["O", 0.6388, 0.621, 0.4967], ["Be", 0.0127, 0.8455, 0.6415], ["O", 0.4212, 0.6967, 0.8547], ["O", 0.7234, 0.2616, 0.6404], ["Be", 0.2878, 0.9994, 0.7935], ["O", 0.7766, 0.9047, 0.7243], ["Be", 0.6483, 0.1049, 0.5464], ["Be", 0.6724, 0.8335, 0.8186], ["Be", 0.5596, 0.2959, 0.8009], ["O", 0.5381, 0.749, 0.9364], ["O", 0.0076, 0.7624, 0.5317], ["Be", 0.7106, 0.3932, 0.6197], ["Be", 0.5216, 0.0113, 0.6894], ["Be", 0.1847, 0.676, 0.8637], ["O", 0.1222, 0.4158, 0.9062], ["Be", 0.4959, 0.478, 0.5738], ["Be", 0.0418, 0.8887, 0.5534], ["O", 0.7249, 0.6871, 0.6887], ["Be", 0.8606, 0.1544, 0.9262], ["Be", 0.7606, 0.4896, 0.9162], ["O", 0.8525, 0.024, 0.9494], ["O", 0.1453, 0.1539, 0.5891], ["Be", 0.2304, 0.5345, 0.7918], ["O", 0.3518, 0.3518, 0.8907], ["Be", 0.4066, 0.0331, 0.8591], ["O", 0.3579, 0.7934, 0.5802], ["Be", 0.2792, 0.432, 0.5626], ["O", 0.2119, 0.0326, 0.8371], ["Be", 0.0508, 0.4473, 0.5713], ["O", 0.4041, 0.9145, 0.884], ["Be", 0.0784, 0.3986, 0.8322], ["O", 0.5034, 0.2949, 0.6861], ["Be", 0.1292, 0.5502, 0.9185], ["O", 0.3732, 0.5381, 0.5685], ["O", 0.1585, 0.1201, 0.5009], ["O", 0.264, 0.5372, 0.7415], ["O", 0.3737, 0.8489, 0.9831], ["Be", 0.2423, 0.4381, 0.8755], ["Be", 0.0035, 0.359, 0.7198], ["O", 0.7859, 0.8112, 0.9204], ["O", 0.4309, 0.6696, 0.7747], ["Be", 0.3013, 0.2229, 0.8919], ["O", 0.0104, 0.8037, 0.9542], ["Be", 0.2979, 0.4824, 0.6932], ["O", 0.0485, 0.2698, 0.8468], ["O", 0.1748, 0.673, 0.5868], ["O", 0.1333, 0.1314, 0.9903], ["O", 0.9229, 0.6824, 0.7635], ["Be", 0.8631, 0.591, 0.6098], ["O", 0.7932, 0.4403, 0.9606], ["O", 0.6011, 0.0553, 0.6489], ["Be", 0.8847, 0.7772, 0.5555], ["Be", 0.6135, 0.1858, 0.6312], ["O", 0.2727, 0.092, 0.7502], ["Be", 0.9338, 0.5441, 0.7696], ["Be", 0.8863, 0.0148, 0.5784], ["Be", 0.9859, 0.7394, 0.7238], ["O", 0.6567, 0.2863, 0.7625], ["O", 0.2338, 0.678, 0.5125], ["O", 0.3601, 0.3909, 0.9806], ["Be", 0.1589, 0.4028, 0.6517], ["Be", 0.2929, 0.0435, 0.6993], ["Be", 0.0571, 0.7875, 0.9028], ["Be", 0.1113, 0.1204, 0.8519], ["Be", 0.7074, 0.5699, 0.8572], ["O", 0.9606, 0.871, 0.8829], ["O", 0.1734, 0.1818, 0.9023], ["O", 0.8276, 0.8784, 0.8169], ["O", 0.028, 0.4905, 0.7371], ["O", 0.9392, 0.7909, 0.6795], ["Be", 0.3376, 0.7354, 0.8058], ["O", 0.693, 0.2123, 0.5132], ["O", 0.2066, 0.4343, 0.8242], ["O", 0.7347, 0.0085, 0.5743], ["Be", 0.2835, 0.8973, 0.9054], ["Be", 0.3017, 0.6609, 0.5623], ["Be", 0.8593, 0.3495, 0.5492], ["O", 0.5323, 0.2972, 0.94], ["Be", 0.5354, 0.0189, 0.7768], ["O", 0.4099, 0.1494, 0.8842], ["O", 0.9915, 0.5429, 0.6099], ["O", 0.5564, 0.8477, 0.7068], ["O", 0.781, 0.8306, 0.5176], ["Be", 0.426, 0.144, 0.5833], ["Be", 0.1689, 0.1001, 0.943], ["Be", 0.2042, 0.7649, 0.6882], ["Be", 0.6693, 0.7547, 0.9091], ["Be", 0.6973, 0.7612, 0.5997], ["Be", 0.8934, 0.8886, 0.9313], ["O", 0.9497, 0.8894, 0.5961], ["O", 0.0634, 0.8613, 0.8065], ["O", 0.3896, 0.9669, 0.6823], ["O", 0.1982, 0.1144, 0.6761], ["Be", 0.6333, 0.3089, 0.5475], ["O", 0.3346, 0.7413, 0.6988], ["O", 0.1902, 0.8148, 0.8819], ["Be", 0.4883, 0.8075, 0.8804], ["O", 0.3606, 0.2001, 0.6225], ["O", 0.1816, 0.9164, 0.5604], ["Be", 0.3819, 0.283, 0.6622], ["Be", 0.4219, 0.4105, 0.9316], ["Be", 0.4816, 0.2655, 0.8818], ["O", 0.1763, 0.5491, 0.6682], ["Be", 0.6806, 0.9721, 0.6222], ["Be", 0.6581, 0.8399, 0.7435], ["Be", 0.7322, 0.5564, 0.6823], ["Be", 0.844, 0.7971, 0.8726], ["O", 0.5645, 0.4697, 0.619], ["Be", 0.5728, 0.6035, 0.9386], ["O", 0.8266, 0.2724, 0.8215], ["Be", 0.9647, 0.9312, 0.8339], ["Be", 0.741, 0.3918, 0.7403], ["O", 0.447, 0.2682, 0.7747], ["Be", 0.9394, 0.197, 0.8325], ["Be", 0.2114, 0.8101, 0.6005], ["O", 0.1434, 0.5935, 0.9731], ["O", 0.4361, 0.5312, 0.6886], ["O", 0.6856, 0.6042, 0.9075], ["Be", 0.072, 0.2885, 0.9018], ["O", 0.7711, 0.4408, 0.8679], ["O", 0.4259, 0.0408, 0.806], ["O", 0.8069, 0.4935, 0.6434], ["O", 0.2755, 0.8579, 0.7928], ["Be", 0.9247, 0.1916, 0.7207], ["Be", 0.6738, 0.9062, 0.5417], ["O", 0.9068, 0.1383, 0.599], ["O", 0.5638, 0.1912, 0.5778], ["O", 0.7407, 0.378, 0.5685], ["O", 0.5249, 0.0929, 0.7335], ["Be", 0.8034, 0.8074, 0.6829], ["O", 0.8718, 0.3709, 0.4938], ["O", 0.2554, 0.5781, 0.8926], ["O", 0.8581, 0.3108, 0.732], ["O", 0.151, 0.8314, 0.6472], ["Be", 0.3859, 0.6069, 0.8917], ["Be", 0.4896, 0.7764, 0.5938], ["Be", 0.2071, 0.0649, 0.5572], ["Be", 0.8434, 0.4197, 0.8222], ["Be", 0.6192, 0.7659, 0.67], ["Be", 0.5393, 0.2361, 0.7331], ["O", 0.3745, 0.8783, 0.4963], ["Be", 0.103, 0.6669, 0.5376], ["O", 0.7157, 0.8502, 0.6405], ["O", 0.6576, 0.469, 0.709], ["O", 0.2741, 0.3557, 0.6754], ["Be", 0.2288, 0.1596, 0.6294], ["O", 0.1222, 0.7237, 0.7287], ["Be", 0.8108, 0.0342, 0.7159], ["O", 0.0518, 0.6449, 0.8868], ["Be", 0.4202, 0.8416, 0.6975], ["Be", 0.5002, 0.5745, 0.6448], ["O", 0.175, 0.4383, 0.5963], ["Be", 0.1494, 0.7754, 0.7802]]}, "structure_after_r2scan": {"lattice_angstrom": [[11.361, 0.0, 0.0], [0.0, 11.361, 0.0], [0.0, 0.0, 29.883]], "sites_fractional": [["Ge", 0.0248, 0.0323, 0.4769], ["Ge", 0.2328, 0.2489, 0.482], ["Ge", 0.9756, 0.4797, 0.4746], ["Ge", 0.2719, 0.7647, 0.4684], ["Ge", 0.4756, 0.9767, 0.4717], ["Ge", 0.7612, 0.2644, 0.4655], ["Ge", 0.5381, 0.5068, 0.4778], ["Ge", 0.722, 0.7388, 0.4742], ["Ge", 0.1183, 0.3701, 0.4292], ["Ge", 0.3724, 0.1364, 0.4331], ["Ge", 0.1246, 0.8818, 0.4295], ["Ge", 0.3858, 0.6158, 0.43], ["Ge", 0.629, 0.381, 0.4218], ["Ge", 0.8815, 0.1235, 0.4264], ["Ge", 0.6118, 0.8672, 0.424], ["Ge", 0.8735, 0.6323, 0.4313], ["Ge", 0.9998, 0.2499, 0.3784], ["Ge", 0.2522, 0.0059, 0.3819], ["Ge", 0.0011, 0.7529, 0.3818], ["Ge", 0.2491, 0.4979, 0.3825], ["Ge", 0.4983, 0.2494, 0.3805], ["Ge", 0.7476, 0.9965, 0.3811], ["Ge", 0.4957, 0.7409, 0.3774], ["Ge", 0.7569, 0.5085, 0.3789], ["Ge", 0.125, 0.125, 0.3327], ["Ge", 0.375, 0.375, 0.3327], ["Ge", 0.125, 0.625, 0.3327], ["Ge", 0.375, 0.875, 0.3327], ["Ge", 0.625, 0.125, 0.3327], ["Ge", 0.875, 0.375, 0.3327], ["Ge", 0.625, 0.625, 0.3327], ["Ge", 0.875, 0.875, 0.3327], ["Ge", 0.0, 0.0, 0.2851], ["Ge", 0.25, 0.25, 0.2851], ["Ge", 0.0, 0.5, 0.2851], ["Ge", 0.25, 0.75, 0.2851], ["Ge", 0.5, 0.0, 0.2851], ["Ge", 0.75, 0.25, 0.2851], ["Ge", 0.5, 0.5, 0.2851], ["Ge", 0.75, 0.75, 0.2851], ["Ge", 0.125, 0.375, 0.2376], ["Ge", 0.375, 0.125, 0.2376], ["Ge", 0.125, 0.875, 0.2376], ["Ge", 0.375, 0.625, 0.2376], ["Ge", 0.625, 0.375, 0.2376], ["Ge", 0.875, 0.125, 0.2376], ["Ge", 0.625, 0.875, 0.2376], ["Ge", 0.875, 0.625, 0.2376], ["Ge", 0.0, 0.25, 0.1901], ["Ge", 0.25, 0.0, 0.1901], ["Ge", 0.0, 0.75, 0.1901], ["Ge", 0.25, 0.5, 0.1901], ["Ge", 0.5, 0.25, 0.1901], ["Ge", 0.75, 0.0, 0.1901], ["Ge", 0.5, 0.75, 0.1901], ["Ge", 0.75, 0.5, 0.1901], ["Ge", 0.125, 0.125, 0.1426], ["Ge", 0.375, 0.375, 0.1426], ["Ge", 0.125, 0.625, 0.1426], ["Ge", 0.375, 0.875, 0.1426], ["Ge", 0.625, 0.125, 0.1426], ["Ge", 0.875, 0.375, 0.1426], ["Ge", 0.625, 0.625, 0.1426], ["Ge", 0.875, 0.875, 0.1426], ["Ge", 0.0009, 0.9968, 0.0945], ["Ge", 0.2465, 0.2481, 0.093], ["Ge", 0.9963, 0.5009, 0.0955], ["Ge", 0.2549, 0.7463, 0.0968], ["Ge", 0.5026, 0.003, 0.0919], ["Ge", 0.7486, 0.2496, 0.0964], ["Ge", 0.4996, 0.5001, 0.0958], ["Ge", 0.7523, 0.7539, 0.093], ["Ge", 0.1119, 0.3719, 0.0472], ["Ge", 0.3683, 0.1219, 0.0429], ["Ge", 0.1282, 0.8634, 0.05], ["Ge", 0.3835, 0.6309, 0.0476], ["Ge", 0.6212, 0.372, 0.0501], ["Ge", 0.8742, 0.1275, 0.05], ["Ge", 0.6311, 0.8789, 0.0427], ["Ge", 0.876, 0.6243, 0.0465], ["Ge", 0.0052, 0.23, 0.998], ["Ge", 0.266, 0.9633, 0.0016], ["Ge", 0.0361, 0.7149, 0.0008], ["Ge", 0.2459, 0.5008, 0.009], ["Ge", 0.4714, 0.2803, 0.0007], ["Ge", 0.7401, 0.0315, 0.9993], ["Ge", 0.4936, 0.7648, 0.9974], ["Ge", 0.7298, 0.5117, 0.0056], ["O", 0.1867, 0.6634, 0.8117], ["O", 0.5769, 0.5507, 0.8179], ["Be", 0.7622, 0.2289, 0.772], ["Be", 0.6737, 0.5914, 0.7836], ["O", 0.9647, 0.3306, 0.5676], ["O", 0.4505, 0.5321, 0.9219], ["O", 0.9564, 0.9988, 0.5271], ["O", 0.9586, 0.0721, 0.8446], ["Be", 0.8173, 0.1788, 0.6394], ["Be", 0.1129, 0.5711, 0.7194], ["Be", 0.5151, 0.4292, 0.6922], ["O", 0.5687, 0.289, 0.8512], ["O", 0.603, 0.5938, 0.9907], ["O", 0.0308, 0.2265, 0.7357], ["Be", 0.7534, 0.9682, 0.7783], ["O", 0.7734, 0.4932, 0.7779], ["O", 0.8529, 0.1108, 0.6823], ["O", 0.7908, 0.0948, 0.7626], ["O", 0.6028, 0.8129, 0.8651], ["O", 0.678, 0.7303, 0.7817], ["Be", 0.1158, 0.5732, 0.6185], ["O", 0.2758, 0.3334, 0.527], ["Be", 0.9225, 0.4488, 0.6434], ["O", 0.7884, 0.691, 0.5854], ["O", 0.6338, 0.1374, 0.9831], ["Be", 0.3114, 0.913, 0.5496], ["Be", 0.0023, 0.2063, 0.5862], ["Be", 0.3729, 0.148, 0.7705], ["O", 0.5169, 0.6996, 0.6331], ["O", 0.0381, 0.5277, 0.5254], ["O", 0.22, 0.9814, 0.9439], ["O", 0.5258, 0.4183, 0.5276], ["O", 0.9541, 0.2349, 0.94], ["O", 0.335, 0.0509, 0.5572], ["O", 0.8387, 0.6794, 0.8463], ["Be", 0.8221, 0.7438, 0.7977], ["Be", 0.1412, 0.1638, 0.7217], ["O", 0.9514, 0.4847, 0.8262], ["Be", 0.9456, 0.602, 0.8535], ["O", 0.5807, 0.819, 0.5685], ["Be", 0.7077, 0.2894, 0.8635], ["O", 0.6131, 0.9359, 0.7867], ["O", 0.5774, 0.0045, 0.5144], ["O", 0.7345, 0.2094, 0.9068], ["Be", 0.6339, 0.2115, 0.9402], ["Be", 0.4775, 0.6397, 0.8143], ["O", 0.0048, 0.3635, 0.665], ["Be", 0.3541, 0.6343, 0.7277], ["Be", 0.154, 0.8969, 0.8338], ["O", 0.6301, 0.6239, 0.4961], ["Be", 0.9925, 0.8463, 0.6402], ["O", 0.4062, 0.6967, 0.855], ["O", 0.7054, 0.2618, 0.6383], ["Be", 0.266, 0.0002, 0.7931], ["O", 0.7542, 0.904, 0.7243], ["Be", 0.6325, 0.1076, 0.5447], ["Be", 0.659, 0.8376, 0.8203], ["Be", 0.5389, 0.2981, 0.8014], ["O", 0.5244, 0.7459, 0.9387], ["O", 0.9904, 0.7611, 0.5312], ["Be", 0.692, 0.3947, 0.6185], ["Be", 0.4969, 0.0272, 0.6873], ["Be", 0.1685, 0.6754, 0.8647], ["O", 0.1093, 0.4146, 0.91], ["Be", 0.4794, 0.4783, 0.5722], ["Be", 0.0247, 0.8884, 0.5518], ["O", 0.7073, 0.6859, 0.6888], ["Be", 0.8456, 0.1511, 0.9269], ["Be", 0.7542, 0.4995, 0.9139], ["O", 0.8374, 0.021, 0.9505], ["O", 0.1283, 0.1529, 0.5887], ["Be", 0.2092, 0.5342, 0.7919], ["O", 0.3352, 0.3504, 0.8916], ["Be", 0.3893, 0.0325, 0.8585], ["O", 0.3405, 0.7934, 0.5801], ["Be", 0.2622, 0.4304, 0.5635], ["O", 0.1901, 0.0327, 0.8372], ["Be", 0.034, 0.447, 0.5708], ["O", 0.387, 0.9147, 0.8838], ["Be", 0.0576, 0.3964, 0.8305], ["O", 0.4797, 0.2985, 0.6883], ["Be", 0.1157, 0.5498, 0.9204], ["O", 0.3555, 0.5373, 0.5692], ["O", 0.148, 0.1187, 0.5006], ["O", 0.2429, 0.5376, 0.7415], ["O", 0.366, 0.8523, 0.9861], ["Be", 0.2238, 0.4375, 0.8764], ["Be", 0.982, 0.3601, 0.7195], ["O", 0.7718, 0.8008, 0.9241], ["O", 0.4064, 0.6726, 0.774], ["Be", 0.283, 0.2216, 0.8923], ["O", 0.9996, 0.806, 0.9559], ["Be", 0.2767, 0.4824, 0.6929], ["O", 0.0287, 0.2705, 0.8484], ["O", 0.1572, 0.6728, 0.5862], ["O", 0.1231, 0.1317, 0.9912], ["O", 0.9005, 0.6845, 0.7619], ["Be", 0.8433, 0.5907, 0.6092], ["O", 0.7998, 0.4582, 0.9577], ["O", 0.58, 0.0583, 0.6473], ["Be", 0.8679, 0.7784, 0.5561], ["Be", 0.5983, 0.1855, 0.6273], ["O", 0.2514, 0.0936, 0.7502], ["Be", 0.9103, 0.5475, 0.768], ["Be", 0.8687, 0.015, 0.5776], ["Be", 0.9641, 0.7415, 0.7225], ["O", 0.635, 0.2887, 0.7632], ["O", 0.2197, 0.6775, 0.512], ["O", 0.349, 0.3915, 0.9823], ["Be", 0.1374, 0.4026, 0.6517], ["Be", 0.2718, 0.0425, 0.6995], ["Be", 0.0415, 0.7888, 0.904], ["Be", 0.0902, 0.1186, 0.8527], ["Be", 0.6436, 0.5298, 0.8605], ["O", 0.9419, 0.8719, 0.8849], ["O", 0.156, 0.1807, 0.903], ["O", 0.808, 0.8846, 0.8157], ["O", 0.0072, 0.4909, 0.7378], ["O", 0.9186, 0.7935, 0.6784], ["Be", 0.3129, 0.7372, 0.804], ["O", 0.6814, 0.2155, 0.5127], ["O", 0.1862, 0.4341, 0.825], ["O", 0.7166, 0.0105, 0.5745], ["Be", 0.2663, 0.8986, 0.9052], ["Be", 0.2846, 0.6605, 0.562], ["Be", 0.8435, 0.3527, 0.5479], ["O", 0.518, 0.2944, 0.9417], ["Be", 0.5137, 0.0168, 0.7757], ["O", 0.3912, 0.1479, 0.8842], ["O", 0.9721, 0.543, 0.6091], ["O", 0.5346, 0.8333, 0.7088], ["O", 0.7659, 0.8325, 0.5184], ["Be", 0.4076, 0.1466, 0.5827], ["Be", 0.1551, 0.0987, 0.9437], ["Be", 0.1822, 0.7657, 0.6875], ["Be", 0.652, 0.754, 0.9092], ["Be", 0.6775, 0.7615, 0.5997], ["Be", 0.8759, 0.8873, 0.9331], ["O", 0.9308, 0.8893, 0.5946], ["O", 0.0408, 0.861, 0.8076], ["O", 0.3719, 0.9685, 0.6829], ["O", 0.1778, 0.1133, 0.6758], ["Be", 0.619, 0.3139, 0.5455], ["O", 0.3123, 0.7436, 0.6981], ["O", 0.1727, 0.8161, 0.8822], ["Be", 0.4713, 0.8097, 0.8781], ["O", 0.3433, 0.2001, 0.6231], ["O", 0.1644, 0.9155, 0.5594], ["Be", 0.3613, 0.2851, 0.6626], ["Be", 0.4062, 0.4083, 0.9324], ["Be", 0.4613, 0.2639, 0.8808], ["O", 0.1549, 0.5507, 0.6683], ["Be", 0.659, 0.9717, 0.6215], ["Be", 0.6359, 0.8348, 0.7446], ["Be", 0.713, 0.556, 0.682], ["Be", 0.8341, 0.787, 0.8772], ["O", 0.5462, 0.4678, 0.6177], ["Be", 0.5574, 0.6025, 0.9402], ["O", 0.8072, 0.2713, 0.8216], ["Be", 0.9402, 0.9312, 0.8346], ["Be", 0.7192, 0.3931, 0.7405], ["O", 0.4252, 0.2687, 0.7767], ["Be", 0.9197, 0.1974, 0.8332], ["Be", 0.1921, 0.8103, 0.5998], ["O", 0.1346, 0.5954, 0.9749], ["O", 0.4146, 0.532, 0.6876], ["O", 0.6619, 0.6001, 0.9048], ["Be", 0.0553, 0.2895, 0.9032], ["O", 0.7435, 0.4344, 0.8679], ["O", 0.4044, 0.0399, 0.8056], ["O", 0.7879, 0.4939, 0.6431], ["O", 0.2523, 0.8591, 0.7924], ["Be", 0.9029, 0.193, 0.7199], ["Be", 0.6572, 0.9075, 0.5413], ["O", 0.8908, 0.1378, 0.5984], ["O", 0.5454, 0.1941, 0.5758], ["O", 0.7254, 0.3826, 0.5674], ["O", 0.5049, 0.0956, 0.7335], ["Be", 0.7823, 0.8072, 0.6825], ["O", 0.8586, 0.3742, 0.4933], ["O", 0.2413, 0.5777, 0.8929], ["O", 0.8362, 0.3119, 0.732], ["O", 0.1306, 0.8315, 0.6462], ["Be", 0.3716, 0.6064, 0.8921], ["Be", 0.4719, 0.7757, 0.593], ["Be", 0.1906, 0.0644, 0.5564], ["Be", 0.823, 0.4211, 0.8224], ["Be", 0.5988, 0.7613, 0.6706], ["Be", 0.5176, 0.2388, 0.734], ["O", 0.3622, 0.8791, 0.4966], ["Be", 0.087, 0.6665, 0.5368], ["O", 0.6933, 0.8508, 0.6407], ["O", 0.6376, 0.4691, 0.7086], ["O", 0.2516, 0.3555, 0.6758], ["Be", 0.2108, 0.1585, 0.6291], ["O", 0.1003, 0.7254, 0.7285], ["Be", 0.7901, 0.0334, 0.715], ["O", 0.0384, 0.6439, 0.8892], ["Be", 0.4021, 0.8414, 0.6973], ["Be", 0.4793, 0.572, 0.6429], ["O", 0.1566, 0.4382, 0.5966], ["Be", 0.1243, 0.7763, 0.78]]}, "definitions": "The barrier for holes is the channel's valence edge less the insulator's, and that for electrons is the insulator's conduction edge less the channel's. By our own rule, the glass's valence edge passes over one filled level for every 20 anions, which in oxides usually puts it 0.2 to 0.7 eV under the highest, and with nitrogen can put it further. Its conduction edge passes over up to as many empty levels that are spread over fewer than ten atoms.", "run_times": ["r²SCAN and HSE06 on the channel's crystal in our DFT code (8 atoms): 44 s on 16 vCPUs (Intel Xeon).", "melt, quench and vibrations of the glass with PET-MAD, 6 runs (152 atoms): 3,662 to 5,825 s each on 4 vCPUs (AMD EPYC).", "r²SCAN relaxation of the glass in our DFT code, 6 runs (152 atoms): 61 to 230 s each on 16 vCPUs (AMD EPYC, Intel Xeon).", "levels of the glass in our DFT code, once with HSE06 and twice with dielectric-dependent PBE0, 6 runs (152 atoms): 126 to 235 s each on 16 vCPUs (AMD EPYC, Intel Xeon).", "melt and quench of the insulator on the channel with PET-MAD, 10 runs (290 atoms): 648 to 2,577 s each on 16 vCPUs (AMD EPYC, Intel Xeon).", "r²SCAN relaxation of the stack in our DFT code, 10 runs (290 atoms): 181 to 638 s each on 16 vCPUs (AMD EPYC, Intel Xeon)."]}